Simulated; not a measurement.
{"formula": "Mg3BiN", "space_group": "Pm-3m", "property": "point defect", "of": {"defect": "interstitial N"}, "method": {"name": "r²SCAN supercell at one k-point, searched from several starting structures in PBEsol, corrected for its size, and set against HSE06's band edges", "program": "VASP 6.6.1, with our DFT code for the band edges and the permittivity, and pydefect 0.10.1 for the correction"}, "notes": ["N₂ is taken as no richer than at 1000 K and 1 bar, and all else is at 0 K.", "Each charge's spin was chosen at a k-point that splits degenerate levels, and in PBEsol unless another came close there, so a higher one may be the true one. Only its likeliest places were calculated, so a lower one may have been missed. Only the nearest neighbours are listed, so longer bonds may be left out.", "The remaining notes are on the crystal's structure and ground state.", "Without spin–orbit coupling, the gap in r²SCAN of a compound of Pb, Bi or Po can be far wider than the real one, as it is in PbTe and Bi₂Te₃.", "With spin–orbit coupling a gap in r²SCAN is usually too narrow, so it needn't be nearer the real one than the gap without."], "caution": "Some of these results are doubtful; see the notes after them.", "structure": {"cell": {"a": 4.396}, "sites": [["Mg", "3c", 0, 0.5, 0.5], ["Bi", "1a", 0, 0, 0], ["N", "1b", 0.5, 0.5, 0.5]], "relaxed_in": "r²SCAN", "starting_structure": "a calculated one from the Open Quantum Materials Database"}, "values": {"host_band_gap_eV": 1.26, "stable_charges": [0, -1], "transition_levels": [{"charges": "0/-1", "above_valence_band_eV": 0.47, "below_conduction_band_eV": 0.79}], "formation_energy_with_fermi_level_at_valence_band_top_eV": {"+1": 2.95, "0": 2.73, "-1": 3.2, "-2": 5.12}, "formation_energy_with_fermi_level_in_mid_gap_eV": 2.57, "growth_for_these_energies": {"favours_the_defect": "most", "chemical_potentials_from_elements_at_0_K_eV": {"N": -1.43}, "in_equilibrium_with": ["elemental Bi", "solid Mg₃N₂ from the Materials Project"]}, "opposite_growth": {"chemical_potentials_from_elements_at_0_K_eV": {"N": -2.37}, "in_equilibrium_with": ["elemental Mg", "solid Mg₃Bi₂ from the Materials Project"], "adds_to_formation_energy_eV": 0.93}, "unpaired_electrons": {"0": 1, "-1": 0}, "capture_of_a_carrier": {"charge_before": 0, "captures": "electron", "zero_phonon_line_eV": 0.79, "relaxation_energy_eV": 0.16, "mean_phonon_energy_meV": 37, "huang_rhys_factor": 4.2, "classical_barrier_to_nonradiative_capture_eV": 0.64, "emission_peak_if_radiative_eV": 0.63, "emission_width_at_300_K_eV": 0.23}}, "ground_state": {"method": "r²SCAN", "program": "our DFT code", "energy_above_hull_meV_per_atom": 0, "magnetic_order": "none"}, "notes_on_the_results": {"notes": ["Charges from +3 to −3 were calculated, in a supercell of 50 atoms whose images lie 9.8 Å apart. There, at one mean-value k-point, away from Γ, VASP relaxed 22 defect structures with PBEsol, and then, with r²SCAN, the best at each charge that the defect held. A relaxation stops, often at its first step in the second functional, once it is predicted to gain under 4 meV more in the first or 8 meV in the second, and that gain is counted. One that runs out of steps may have up to 50 meV left. The size correction (after Kumagai and Oba) uses a static permittivity of 27.", "Aligned by the mean electrostatic potential, HSE06's valence-band top lies 0.27 eV below r²SCAN's, and its conduction-band bottom 0.08 eV below r²SCAN's, whose gap is 1.07 eV with the supercell's settings. These values leave out spin–orbit coupling, which narrows the ground state's gap by 0.41 eV. Unless it is said below, a deep level stays put while those edges move, so its depth changes by that edge's shift.", "No positive state was found to be stable in the gap (though the crossing (+1/0) lies only 0.22 eV inside the valence band).", "At a charge of −1, it has 4 Mg at 2.07 Å and 2 Bi at 2.43 to 2.46 Å. At a charge of 0, with one unpaired electron and 64% of the atoms' spin on four Bi, it has 4 Mg at 2.08 Å and 2 Bi at 2.42 Å.", "At a charge of +1 it or the atoms near it can rearrange, but the best such structure that was found misses being stable by 0.22 eV where it comes nearest: it has 1 N at 1.37 Å.", "From its element at 0 K, whatever else that would form, it costs 1.43 eV less.", "At a charge of 0 the defect can capture an electron from the conduction-band bottom, which frees 0.79 eV. The atoms then move, by 1.6 amu^½ Å in mass-weighted distance, and give 0.16 eV to phonons, so the emission peaks at 0.63 eV. Of that relaxation, 0.07 eV is the correction for the cell's size, mostly for the ions' polarisation beyond it. The motion and its forces are only those within the cell. By the forces that set off that motion, the phonons' mean energy is 37 meV, and so the Huang–Rhys factor is 4.2. That makes the band 0.18 eV wide at half its height in the cold, and 0.23 eV at 300 K. The two states' parabolas cross 0.64 eV up, which is the classical barrier to capture without light. Any error in HSE06's gap passes into these energies. Stiff modes rule the phonons' mean energy, so the Huang–Rhys factor is a lower bound. In our tests in GaN, this method's emission peaks were 0.15 to 0.9 eV too low.", "These numbers aren't settled, and are only for information. With the Fermi level at the valence-band top, the formation energy came out at 3.20 eV at a charge of +2.", "With the Fermi level at the valence-band top, the formation energy is 3.95 eV at a charge of +3 and 7.58 eV at −3. By these runs those charges are never stable, and in a larger cell the defect may not keep them."], "on_the_method": {"known_error": "This sort of defect wasn't checked systematically, but donors' levels deeper than 0.1 eV were 0.4 eV from measured ones on average, and anion vacancies' 0.6 eV; formation energies were 0.5 eV off for Schottky and Frenkel pairs, nearly all in halides, and a like calculation of neutral oxygen vacancies was 0.8 eV off."}}, "run_times": {"this_property": ["Our DFT code, r²SCAN single point (5 atoms, 108 k-points): 5 s on 4 vCPUs (AMD EPYC).", "Our DFT code, HSE06 single point with band energies (5 atoms, 256 k-points, bands at 3 k-points): 24 s on 16 vCPUs (Intel Xeon).", "Our DFT code, r²SCAN single point with band energies (5 atoms, 256 k-points, bands at 4 k-points): 8 s on 4 vCPUs (Intel Xeon).", "Our DFT code, r²SCAN DFPT Γ-point phonons, permittivity and Born charges with their ground state (5 atoms, 256 k-points, 2,048-point k-mesh for the density and further k-points of its own for the field's response): 2.0 min on 4 vCPUs (Intel Xeon).", "pydefect, finite-size charge corrections, 28 runs: 2 to 3 s each on 4 vCPUs (Intel Xeon), summing to 58 s.", "Its runs, timed or not, include those on the perfect crystal, and any on an element, but not those behind its hull of competing phases."]}}